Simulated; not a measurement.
{"formula": "MoO2Te", "space_group": "P-1", "property": "phonon spectrum", "method": {"name": "harmonic phonons by finite displacements in r²SCAN+U", "program": "The DFT code for the forces and phonopy 4.13 for the interpolation, with our own scripts for the force constants and sums", "known_error": "In our tests on crystals that r²SCAN makes magnetic metals, the highest optical frequency at Γ, without any longitudinal shift, was typically 4% from the measured one and at worst 19% (12 crystals), but it gave a stable ferromagnet (hcp Co) a large imaginary mode in two programs."}, "notes": ["The force constants are from frozen waves at 8 distinct wavevectors, on a superlattice that is at least 6 Å across. The softest waves were calculated again with more k-points.", "The electrons are smeared by 0.15 eV, which weakens any anomaly that comes from the Fermi surface.", "The sums over the modes are given whether or not the crystal survives to each temperature, and leave out anharmonicity, thermal expansion, the electrons' part and the spins' part.", "The k-points can move a metal's low modes far: in our tests a denser mesh raised one by half in one metal, and made a large imaginary one real in another.", "An instability that the Fermi surface causes between the calculated wavevectors could be missed, as could a weak one to a uniform strain.", "The Debye temperature is that of a Debye spectrum with the same mean frequency, and can lie far from the usual one, which rests on the sound waves.", "Wavevectors q are in the reciprocal axes of the conventional cell.", "The values leave out spin–orbit coupling.", "The remaining notes are on the crystal's structure and ground state.", "A non-collinear magnetic order, of which none was calculated, may be lower.", "r²SCAN+U can choose the wrong magnetic order, or give one to a crystal that really has none."], "caution": "Some of these results are doubtful; see the notes after them.", "structure": {"cell": {"a": 3.265, "b": 3.28, "c": 6.539, "alpha": 85.67, "beta": 79.14, "gamma": 63.39}, "sites": [["Mo", "1a", 0, 0, 0], ["O", "2i", 0.2809, 0.3459, 0.1554], ["Te", "1g", 0, 0.5, 0.5]], "relaxed_in": "r²SCAN+U (U = 2.7 eV on Mo)", "starting_structure": "a calculated one from the Alexandria database"}, "values": {"has_imaginary_modes": false, "highest_frequency_cm-1": 524, "optical_frequencies_at_gamma_cm-1": [88, 94, 129, 370, 407, 418, 437, 446, 522], "frequencies_at_zone_boundary_cm-1": {"q = (0, 0, 1/2)": [35, 37, 63, 69, 126, 148, 394, 407, 427, 447, 454, 511], "q = (1/2, 0, 0)": [71, 86, 128, 158, 176, 268, 376, 394, 396, 413, 440, 494], "q = (0, 1/2, 1/2)": [74, 82, 129, 163, 168, 281, 360, 394, 405, 411, 446, 502], "q = (1/2, 1/2, 1/2)": [80, 83, 93, 155, 168, 259, 343, 389, 400, 412, 437, 508], "q = (0, 1/2, 0)": [83, 99, 144, 154, 162, 269, 324, 344, 426, 427, 467, 507], "q = (1/2, 0, 1/2)": [86, 100, 148, 150, 162, 262, 306, 361, 420, 422, 468, 506], "q = (1/2, 1/2, 0)": [91, 104, 110, 145, 164, 255, 352, 371, 386, 418, 450, 512]}, "dispersion_cm-1": {"(ζ, 0, 0)": {"ζ = 0": [0, 0, 0, 88, 94, 129, 370, 407, 418, 437, 446, 522], "ζ = 1/8*": [37, 44, 73, 100, 115, 137, 364, 399, 420, 436, 455, 513], "ζ = 1/4*": [61, 70, 108, 123, 147, 192, 353, 394, 415, 435, 469, 490], "ζ = 3/8*": [70, 82, 123, 148, 168, 247, 357, 392, 407, 431, 449, 490], "ζ = 1/2": [71, 86, 128, 158, 176, 268, 376, 394, 396, 413, 440, 494]}, "(0, ζ, 0)": {"ζ = 0": [0, 0, 0, 88, 94, 129, 370, 407, 418, 437, 446, 522], "ζ = 1/8*": [23, 44, 68, 97, 128, 134, 365, 379, 433, 441, 452, 515], "ζ = 1/4*": [51, 69, 107, 124, 145, 198, 348, 357, 431, 436, 476, 501], "ζ = 3/8*": [78, 85, 133, 148, 156, 251, 330, 347, 428, 429, 474, 502], "ζ = 1/2": [83, 99, 144, 154, 162, 269, 324, 344, 426, 427, 467, 507]}, "(0, 0, ζ)": {"ζ = 0": [0, 0, 0, 88, 94, 129, 370, 407, 418, 437, 446, 522], "ζ = 1/8*": [10, 11, 42, 85, 92, 136, 375, 405, 420, 437, 446, 521], "ζ = 1/4*": [20, 22, 78, 80, 85, 148, 386, 402, 424, 439, 447, 519], "ζ = 3/8*": [30, 32, 69, 75, 111, 152, 393, 405, 427, 445, 450, 515], "ζ = 1/2": [35, 37, 63, 69, 126, 148, 394, 407, 427, 447, 454, 511]}}, "density_of_states": {"bin_width_cm-1": 40, "percent_of_modes": [1, 8, 15, 11, 8, 3, 4, 1, 7, 10, 12, 12, 8, 0]}, "mean_frequency_cm-1": 277, "mean_frequency_by_element_cm-1": {"Mo": 204, "O": 403, "Te": 99}, "debye_temperature_of_the_mean_frequency_K": 532, "widest_gap_cm-1": 0, "zero_point_energy_meV_per_atom": 51.6, "vibrational_free_energy_meV_per_atom": {"50 K": 51, "100 K": 49, "200 K": 35, "298 K": 14, "600 K": -92, "1000 K": -289}, "vibrational_entropy_J_per_K_mol_atoms": {"50 K": 2.5, "100 K": 7.7, "200 K": 17.4, "298 K": 25.1, "600 K": 40.9, "1000 K": 53.3}, "isochoric_heat_capacity_J_per_K_mol_atoms": {"50 K": 5.0, "100 K": 10.3, "200 K": 17.6, "298 K": 20.9, "600 K": 23.8, "1000 K": 24.5}, "isochoric_specific_heat_at_298_K_J_per_g_K": 0.327, "mean_on_site_force_constant_N_per_m": {"Mo": 286, "O": 160, "Te": 86}, "rms_displacement_along_one_axis_at_298_K_Å": null, "rms_displacement_along_one_axis_at_0_K_Å": null, "rms_displacement_by_axis_at_298_K_Å": null}, "ground_state": {"method": "r²SCAN+U", "program": "dft", "energy_above_hull_meV_per_atom": 328, "magnetic_order": "antiferromagnetic", "kind_of_order_is_decided_in_this_method": false}, "notes_on_the_results": {"notes": ["No mode is imaginary at the wavevectors that were calculated. Between them the interpolation dips to 16i cm⁻¹ in a few modes, which is probably its own error. Calculated directly at q = (0, 1/8, −1/8), where it gave 14i, the lowest mode is 29 cm⁻¹.", "The zone's boundary is listed only where a wave doubles the cell. The softest mode there has 76% of its kinetic energy on Mo and 24% on O, and moves the atoms mostly along a.", "The spectrum has no gap wider than 6 cm⁻¹.", "The displacements are unsettled and may be far off, and the sums at 50 to 200 K are less sure than the rest, since they rest on the longest waves, which the interpolation makes too soft.", "It's calculated as a metal, without LO–TO splitting, so if the real crystal has a gap, the top of each band of modes may be too low.", "The forces are those of its calculated antiferromagnetic order at 0 K.", "The dispersion's lines are in the reciprocal axes of the conventional cell, and run from Γ up to the wave that doubles the primitive cell. A point with * is interpolated, which is least sure for the lowest branches, and can make a real mode imaginary. On a superlattice under 10 Å across, a low mode with * can be off by half or more, as one was in our test of HfVGe. Here the interpolation may well make the lowest modes too soft.", "The remaining notes are on the crystal's structure and ground state.", "The crystal's relaxation began in space group R-3m with 4 atoms in the primitive cell, and didn't keep that symmetry.", "Started from a learned potential's guess instead, DFT relaxes the crystal into another form, with space group P-1 and 20.55 Å³ per atom, which is 83 meV per atom lower, and which the energy above the hull doesn't count.", "Against the structure on which the magnetic orders were first compared, the lowest one's relaxation strains the crystal by up to 6.0% and shifts atoms by up to 0.05 Å.", "A U works against bonds between atoms of Mo or W, and favours moments in their place. In this crystal, atoms of Mo or W have moments, and their polyhedra share edges or faces. Not all such neighbours really bond. But if these do, their moments, their couplings and the gap may be false, and a form with shorter bonds may be more stable. An oxide may also seem much more stable than it is: of 36 with such moments, the U lowered the energy above the hull in 28, and by over 100 meV per atom in 11.", "The crystal comes out as a metal with its U, which suits insulators: a U favours moments, and an order of charges or orbitals that would open a gap can be missed."]}, "run_times": {"this_property": ["r²SCAN+U single point, 84 runs (spin-polarised): from 32 s (8 atoms, 1,280 k-points) to 7.1 min (64 atoms, 168 k-points) on 16 vCPUs (AMD EPYC), summing to 2.7 h.", "phonopy, phonon spectrum and thermal properties from given force constants (4 atoms): 2 s on 4 vCPUs (Intel Xeon).", "phonopy, phonon density of states from given force constants (4 atoms): 2 s on 4 vCPUs (Intel Xeon).", "phonopy, phonon dispersion from given force constants (4 atoms): 1 s on 4 vCPUs (Intel Xeon).", "Together these used 43 vCPU-hours."]}}